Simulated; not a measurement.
{"formula": "Nd3AgSiS7", "space_group": "P6_3", "property": "effective masses", "method": {"name": "r²SCAN without spin–orbit coupling or phonons, as the bare bands' conductivity masses, averaged over each edge's carriers at 300 K", "program": "Our DFT code and BoltzTraP2 26.3.1", "known_error": "We have no test with 4f electrons in the core, and in our tests against HSE06 with spin–orbit coupling, r²SCAN's mean masses were 8% off for the electrons of 12 semiconductors and 13% off for the holes of nine, which were mostly too light."}, "notes": ["A carrier's mass is the harmonic mean over directions.", "The distance to the next band is the least at one k-point, among the states within 0.1 eV of the edge.", "Real 4f levels, which are left out, can lie within the gap, and then take the place of a band edge.", "Coordinates of k are in the reciprocal axes of the conventional cell.", "The remaining notes are on the crystal's structure and ground state.", "Nd is calculated as trivalent, with its 4f electrons held in the core, so their moment and levels are left out. Its PAW file is pslibrary's, regenerated with an added f projector that was set by agreement with VASP.", "r²SCAN puts Cu's and Ag's filled d levels too high, so such a compound's gap is typically 0.6 to 1.1 eV too narrow, and can close."], "values": {"electron_mass_mₑ": 0.99, "electron_masses_by_direction_mₑ": {"in the ab plane": 1.5, "along c": 0.59}, "electron_density_of_states_mass_mₑ": 1.6, "effective_density_of_conduction_states_at_300_K_per_cm3": 5.1e+19, "conduction_bottom_at": "K", "distance_to_the_next_conduction_band_eV": 0.53, "hole_mass_mₑ": 1.5, "hole_masses_by_direction_mₑ": {"in the ab plane": 1.1, "along c": 4.3}, "hole_density_of_states_mass_mₑ": 2.4, "effective_density_of_valence_states_at_300_K_per_cm3": 9.3e+19, "valence_top_at": "near k = (0, 0, 0.29)", "distance_to_the_next_valence_band_eV": 0.0}, "structure": {"cell": {"a": 10.33, "c": 5.756}, "sites": [["Ag", "2a", 0, 0, 0], ["Nd", "6c", 0.1228, 0.3598, 0.4626], ["Si", "2b", "1/3", "2/3", 0.8732], ["S", "2b", "1/3", "2/3", 0.2383], ["S", "6c", 0.09, 0.2673, 0.9762], ["S", "6c", 0.1163, 0.5915, 0.7289]], "relaxed_in": "r²SCAN", "starting_structure": "a calculated one from the Materials Project"}, "ground_state": {"method": "r²SCAN", "program": "our DFT code", "energy_above_hull_meV_per_atom": 0, "magnetic_order_without_4f_moments": "none"}, "run_times": {"this_property": ["Our DFT code, r²SCAN single point with band energies, 6 runs (24 atoms, 36 k-points): from 14 s (bands at 24 k-points) to 90 s (bands at 320 k-points) on 16 vCPUs (AMD EPYC), summing to 5.1 min.", "Our DFT code, r²SCAN single point with band energies (24 atoms, 36 k-points, bands at 1 k-point): 29 s on 4 vCPUs (AMD EPYC).", "BoltzTraP2, band interpolation and Boltzmann transport (24 atoms, 6 bands, 331 irreducible k-points): 14 s on 4 vCPUs (AMD EPYC).", "Together these used 84 vCPU-minutes."]}}